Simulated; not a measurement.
{"formula": "Ra6Po5", "space_group": "C2/m", "property": "orbital make-up of the electronic states", "method": {"name": "r²SCAN+rVV10, with Löwdin's projections of the states", "program": "our DFT code", "known_error": "In our tests on 61 crystals, our DFT code and VASP agreed within 0.05 eV on a centre and 1 point on a share nine times in ten, but another choice of orbitals often changes a share by 10 to 60% of itself, and typically moves a centre by 0.1 eV, or by 0.3 for an early metal's d and 0.7 for a metal's p."}, "notes": ["Our DFT code projects the states on free atoms' orbitals, made orthogonal by Löwdin's method, and our own script averages over energy, so counts and shares are approximate.", "A shell's centre is the mean energy of the middle 80% of its filled states, over all its element's atoms, and its marks are the means around their 10% and 90% points. Its count includes its share of the bonds, so a formally empty shell has one too.", "Energies are from the valence-band top, and states are counted down to −17 eV. A shell may have gaps between its marks, so its centre is a mean and needn't be a level. Weight in a distant band can pull a mark far out, and the centre too.", "The shares of the highest filled and the lowest empty state are means over any states that are degenerate with them. Those within 0.3 eV can differ, since a flatter band nearby can outweigh that state.", "The empty d shell of Ra is projected on for the shares, and not for the counts.", "The d shell of Ra is wide enough to take in part of the neighbours' states, so its weight in the filled states can be too high.", "These states are calculated without spin–orbit coupling, which would split Po 6p.", "The remaining notes are on the crystal's structure and ground state.", "Nearly all the compounds of Po and Ra from which the hull is built are copies of like elements' compounds, so a missing competing phase is likelier than usual.", "Without spin–orbit coupling, the gap in r²SCAN+rVV10 of a compound of Pb, Bi or Po can be far wider than the real one, as it is in PbTe and Bi₂Te₃."], "caution": "Some of these results are doubtful; see the notes after them.", "structure": {"cell": {"a": 8.956, "b": 15.506, "c": 8.958, "beta": 109.52}, "sites": [["Ra", "4i", 0.2554, 0, 0.748], ["Ra", "8j", 0.2546, 0.1635, 0.2537], ["Po", "2a", 0, 0, 0], ["Po", "4g", 0, 0.3304, 0], ["Po", "4h", 0, 0.1662, 0.5]], "relaxed_in": "r²SCAN+rVV10", "starting_structure": "a guess, made by putting other elements into another crystal's structure, with its cell estimated from like compounds, by learned potentials and a fit to DFT's volumes"}, "values": {"filled_shells": {"Po 6p": {"electrons_per_atom": 5.4, "centre_eV": -2.83, "lower_mark_eV": -3.6, "upper_mark_eV": -2.3}}, "shares_within_0.3_eV_of_the_valence_band_top_percent": {"Ra 6d": 52, "Po 6p": 8, "the rest": 40}, "shares_within_0.3_eV_of_the_conduction_band_bottom_percent": {"Ra 6d": 95, "Po 6p": 2, "the rest": 3}, "shares_of_the_highest_filled_state_percent": {"Ra 6d": 54, "Po 6p": 7, "the rest": 39}, "shares_of_the_lowest_empty_state_percent": {"Ra 6d": 98, "the rest": 1}}, "ground_state": {"method": "r²SCAN+rVV10", "program": "our DFT code", "energy_above_hull_meV_per_atom": 52, "magnetic_order": "none"}, "notes_on_the_results": {"notes": ["The rest of the states lies in shells that aren't named, such as most elements' outer s, or in no orbital, as between the atoms. At the valence-band top it is so large that the named shells are a poor description. Most metals' empty p shells aren't projected on, so their neighbours' counts and shares take in part of that weight.", "The remaining notes are on the crystal's structure and ground state.", "One compound that might be among its lowest competing phases, Ra₃Po₂ (structure by analogy, space group I-42d, with 40 atoms in its primitive cell), went uncalculated, so the energy above the hull may be too low."]}, "run_times": {"this_property": ["Our DFT code, r²SCAN+rVV10 single point with density of states, 2 runs (11 atoms, 4×4×4 k-mesh, 448-point k-mesh for the density of states): 1.9 to 3.0 min each on 16 vCPUs (Intel Xeon).", "Of these, the runs added for the analysis of the shells (methods run: r²SCAN+rVV10) used 30 vCPU-minutes.", "Of these, the runs added for the analysis of the band edges (methods run: r²SCAN+rVV10) used 48 vCPU-minutes.", "A calculation may also rest on runs that weren't added for it."]}}